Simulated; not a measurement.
{"material": "amorphous SiO₂/largely crystalline HfO₂ with an oxide layer of 50% Al and 50% Sn", "family": "dipole layers between amorphous silica and largely crystalline hafnia", "design": {"dopant": "Al", "codopant": "Sn", "share": 50}, "added_cations_1e14_per_cm2": {"Al": 3.63, "Sn": 3.63}, "method": "Learned potentials made this structure. NEP89 quenched the two films, and PET-MAD relaxed them, and then, with every mass set to 25 u, melted the middle of the stack at 5000 K, held it at 3200 K for 4.5 ps, cooled it to 1400 K in 9 ps and then to 100 K, and relaxed it. r²SCAN at 500 eV (PAW, Γ point, dipole correction) then relaxed it for up to 12 steps, towards 0.12 eV/Å. Atoms tagged 0 stayed where the potentials put them, and those tagged 2 moved as one body. The undoped stacks' and crystalline oxides' values were calculated beforehand in the DFT code, with the same PAW files. A threshold shift is the vacuum step of a blank, which is the same stack with a layer of HfO₂, less this stack's.", "check_against_measurements": "This method missed its check: for six elements, differences between mean shifts were 0.32 V off, where 0.25 was allowed and predicting no change gives 0.44. That supports a large change's direction, and not its size. The other quantities are unchecked. Measured with Al alone, in other stacks: +40 mV for each 10¹⁴/cm² (Suarez-Segovia et al., IEEE Electron Device Letters), and +0.12 V for 0.56 nm of its oxide (Zheng et al., IEEE Transactions on Electron Devices, 2022). No measured shift was compared for Sn.", "limits": "There is no silicon channel, gate metal or fixed charge, and the layer was put at the interface by hand. The potentials have no explicit long-range electrostatics. PET-MAD's energies favour large dipoles more than r²SCAN's do, so it probably exaggerates differences between layers. The slab's free faces can set its gap. The melt's height is fixed by an assumed volume for each oxide, which the added thickness mostly repeats.", "note": "This is one small glass. Its step scatters from glass to glass by 0.6 to 1.2 V, depending on the layer, so only the mean of many is a prediction. A state's shares are as the DFT code divides it among the atoms, and another division would give other shares.", "zero_of_the_shifts": "The blank only adds HfO₂ to HfO₂, which should shift nothing, yet its vacuum step lies 0.26 ± 0.05 V from that of the stack with no layer, for an unknown cause. So the zero of these shifts is unsure by about that much, and those from the blank were mostly more negative than the measured ones.", "threshold_shift_of_all_cells_V": {"mean": 0.034, "standard_error": 0.079, "cells": 118, "mean_from_the_stack_with_no_layer": 0.298}, "r2SCAN": {"vacuum_step_hafnia_less_silica_eV": -0.529, "slab_gap_eV": 1.541, "highest_filled_state_shares": {"Si": 0.0, "O": 0.95, "Hf": 0.05, "Sn": 0.0, "Al": 0.0}, "lowest_empty_state_shares": {"Si": 0.02, "O": 0.55, "Hf": 0.04, "Sn": 0.39, "Al": 0.0}, "threshold_shift_V": -0.944, "largest_force_left_eV_per_angstrom": 0.629, "dopants": {"Al": {"effective_coordination_number": 4.36, "oxygen_bond_angstrom": 1.8, "share_of_its_oxygens_on_Si": 0.19, "share_of_its_oxygens_on_Hf": 0.75}, "Sn": {"effective_coordination_number": 4.28, "oxygen_bond_angstrom": 1.993, "share_of_its_oxygens_on_Si": 0.27, "share_of_its_oxygens_on_Hf": 0.47}}, "Si_O_Si_bridges": 44, "oxygens_on_one_Si": 8, "O_O_bonds": 0}, "structure_from_the_learned_potentials": {"cell_angstrom": [10.5, 10.5, 29.0], "elements": "Si Si O O O O O Si O O Si O O O Si O O O Si O O Si Si O O O O Si O O O O Si O Si O Si O Si O O O O O Si O Si Si Si O O Si Si O O O O O O Si O O O O O Si O Si Si O Si O O O O Hf O Hf Hf Hf O O O O O O Hf Hf Hf O O O Hf Hf Hf O O O O O Hf O O O O Hf Hf O O Hf O Hf O O O Hf Hf O O O Hf Hf O O Hf O Hf Hf O Hf O Hf O O O O O O O O O O O O O Sn Al Al O Al O O O O O O O O O O Sn Al Sn Sn O O", "tags": "0001110101000000110010010001101100011110110111111000000001011011000101102221221221121121121221121121222211112222121212121211112221221111111122221111111111111111111111", "positions_angstrom": [[7.484, 8.54, 6.249], [7.099, 0.85, 6.237], [1.597, 6.34, 5.906], [5.6, 10.01, 11.957], [3.916, 6.009, 11.231], [0.303, 8.808, 11.177], [4.735, 9.194, 8.915], [1.84, 8.715, 11.665], [6.748, 2.186, 5.371], [10.087, 0.813, 11.212], [2.865, 2.581, 6.374], [6.34, 3.605, 7.481], [8.898, 7.745, 6.295], [1.711, 3.65, 5.937], [1.023, 4.974, 6.548], [5.766, 0.5, 7.137], [2.161, 4.61, 12.761], [7.994, 3.969, 11.566], [5.43, 6.338, 6.012], [4.28, 2.982, 5.734], [7.162, 2.993, 13.879], [6.027, 9.98, 8.387], [9.657, 0.68, 8.067], [10.478, 3.302, 11.509], [5.428, 6.012, 7.627], [2.886, 7.628, 7.863], [1.308, 4.886, 8.15], [4.855, 4.773, 10.817], [1.455, 5.971, 10.453], [9.919, 5.189, 6.356], [6.621, 0.314, 9.614], [9.624, 5.897, 12.273], [6.574, 5.019, 8.264], [10.076, 2.051, 8.862], [5.82, 3.424, 5.94], [1.817, 2.01, 10.22], [5.669, 0.694, 10.885], [5.478, 4.276, 12.244], [2.374, 5.889, 11.801], [6.456, 7.503, 5.582], [4.256, 1.168, 10.171], [9.666, 4.972, 9.796], [7.07, 8.876, 7.797], [7.985, 2.132, 16.106], [6.771, 3.304, 12.345], [6.4, 1.948, 11.584], [9.441, 4.619, 11.365], [1.788, 10.375, 14.074], [9.629, 9.808, 10.732], [3.097, 2.569, 7.973], [2.08, 8.963, 5.777], [1.762, 10.338, 6.608], [2.645, 7.499, 6.258], [8.332, 1.097, 7.257], [2.472, 10.2, 8.051], [7.482, 9.965, 5.437], [10.321, 6.966, 8.307], [2.669, 8.703, 10.279], [4.007, 6.961, 5.569], [0.47, 5.757, 9.231], [2.398, 9.865, 12.632], [2.395, 1.121, 5.853], [9.526, 9.96, 9.108], [3.872, 3.705, 10.131], [0.201, 0.15, 6.937], [9.241, 6.435, 7.186], [7.943, 5.784, 7.877], [0.218, 2.07, 10.413], [3.154, 8.936, 8.785], [2.018, 7.318, 12.498], [3.267, 2.322, 9.584], [5.884, 4.93, 5.284], [5.524, 4.235, 21.699], [5.526, 7.736, 21.692], [8.052, 0.742, 21.893], [7.501, 4.093, 16.228], [8.049, 7.74, 21.89], [4.268, 0.736, 23.276], [5.765, 0.632, 19.451], [9.517, 4.238, 23.288], [2.798, 7.732, 21.883], [9.333, 1.295, 18.542], [9.339, 3.947, 17.211], [0.277, 0.748, 21.695], [1.074, 3.308, 16.069], [6.773, 5.871, 20.085], [4.269, 4.234, 23.282], [2.607, 6.04, 18.557], [10.044, 1.993, 16.672], [5.558, 2.488, 23.656], [5.942, 7.53, 17.353], [0.273, 4.236, 21.705], [9.518, 7.739, 23.277], [6.072, 7.689, 19.293], [0.37, 0.741, 19.61], [3.118, 2.482, 23.711], [10.083, 9.338, 19.178], [0.378, 7.204, 15.225], [0.309, 9.49, 23.639], [8.524, 5.884, 15.58], [1.686, 9.486, 22.172], [0.275, 7.734, 21.694], [2.802, 0.739, 21.886], [3.119, 9.484, 23.697], [0.161, 6.526, 17.992], [2.943, 9.859, 18.307], [5.478, 4.396, 19.49], [3.958, 1.224, 18.632], [8.368, 5.994, 23.71], [9.521, 0.74, 23.28], [5.528, 0.746, 21.697], [1.682, 2.486, 22.185], [1.895, 9.784, 19.941], [5.557, 9.487, 23.644], [3.401, 4.016, 18.715], [6.934, 5.988, 22.181], [1.063, 3.219, 14.001], [8.049, 4.239, 21.902], [4.591, 9.292, 19.167], [3.119, 5.989, 23.708], [9.997, 7.4, 19.584], [6.936, 9.49, 22.18], [6.363, 4.178, 17.773], [4.422, 6.291, 19.302], [8.434, 9.753, 17.879], [10.46, 4.881, 14.388], [4.266, 7.733, 23.271], [1.681, 5.983, 22.184], [8.37, 9.489, 23.708], [0.141, 5.274, 16.373], [0.308, 5.99, 23.656], [6.934, 2.49, 22.187], [9.72, 10.489, 16.383], [6.773, 0.284, 17.836], [6.931, 9.528, 20.106], [6.321, 2.527, 20.022], [1.51, 1.169, 17.874], [2.531, 9.635, 15.386], [1.565, 2.36, 20.082], [8.216, 8.648, 16.199], [8.37, 2.488, 23.715], [5.557, 5.987, 23.648], [0.31, 2.486, 23.659], [2.798, 4.235, 21.899], [0.284, 9.849, 14.057], [4.073, 4.816, 14.96], [2.658, 2.416, 18.703], [8.209, 1.68, 14.42], [8.232, 9.28, 11.257], [9.324, 9.4, 14.916], [3.757, 6.761, 14.691], [9.902, 2.144, 14.445], [6.065, 5.326, 15.31], [2.61, 7.987, 17.611], [8.187, 7.727, 18.831], [1.418, 6.199, 20.103], [6.145, 4.985, 9.824], [8.027, 0.008, 14.059], [2.036, 1.474, 14.083], [8.774, 8.013, 13.79], [2.29, 7.638, 15.584], [9.689, 6.489, 13.95], [6.874, 7.225, 15.641], [7.16, 9.106, 12.883], [6.038, 8.066, 14.075], [2.206, 5.622, 16.588]]}, "structure_after_r2SCAN": {"cell_angstrom": [10.5, 10.5, 29.0], "elements": "Si Si O O O O O Si O O Si O O O Si O O O Si O O Si Si O O O O Si O O O O Si O Si O Si O Si O O O O O Si O Si Si Si O O Si Si O O O O O O Si O O O O O Si O Si Si O Si O O O O Hf O Hf Hf Hf O O O O O O Hf Hf Hf O O O Hf Hf Hf O O O O O Hf O O O O Hf Hf O O Hf O Hf O O O Hf Hf O O O Hf Hf O O Hf O Hf Hf O Hf O Hf O O O O O O O O O O O O O Sn Al Al O Al O O O O O O O O O O Sn Al Sn Sn O O", "tags": "0001110101000000110010010001101100011110110111111000000001011011000101102221221221121121121221121121222211112222121212121211112221221111111122221111111111111111111111", "positions_angstrom": [[7.484, 8.54, 6.249], [7.099, 0.85, 6.237], [1.597, 6.34, 5.906], [5.443, 9.925, 11.846], [3.917, 6.125, 11.088], [0.256, 8.899, 11.203], [4.735, 9.194, 8.915], [1.797, 8.811, 11.643], [6.748, 2.186, 5.371], [10.024, 0.875, 11.218], [2.865, 2.581, 6.374], [6.34, 3.605, 7.481], [8.898, 7.745, 6.295], [1.711, 3.65, 5.937], [1.023, 4.974, 6.548], [5.766, 0.5, 7.137], [2.531, 4.884, 13.021], [7.922, 3.684, 11.366], [5.43, 6.338, 6.012], [4.28, 2.982, 5.734], [7.059, 3.09, 13.804], [6.027, 9.98, 8.387], [9.657, 0.68, 8.067], [10.442, 3.374, 11.547], [5.428, 6.012, 7.627], [2.886, 7.628, 7.863], [1.308, 4.886, 8.15], [4.84, 4.838, 10.749], [1.362, 5.78, 10.552], [9.919, 5.189, 6.356], [6.551, 0.381, 9.61], [9.166, 5.893, 12.096], [6.574, 5.019, 8.264], [10.076, 2.051, 8.862], [5.82, 3.424, 5.94], [1.773, 2.12, 10.26], [5.526, 0.672, 10.846], [5.459, 4.393, 12.183], [2.431, 6.003, 11.754], [6.456, 7.503, 5.582], [4.132, 1.147, 10.13], [9.629, 4.88, 9.705], [7.07, 8.876, 7.797], [7.741, 2.15, 15.992], [6.642, 3.296, 12.259], [6.118, 1.911, 11.683], [9.254, 4.572, 11.248], [1.729, 10.533, 14.016], [9.571, 9.865, 10.716], [3.097, 2.569, 7.973], [2.08, 8.963, 5.777], [1.762, 10.338, 6.608], [2.645, 7.499, 6.258], [8.332, 1.097, 7.257], [2.472, 10.2, 8.051], [7.482, 9.965, 5.437], [10.321, 6.966, 8.307], [2.631, 8.714, 10.272], [4.007, 6.961, 5.569], [0.438, 5.719, 9.224], [2.391, 9.923, 12.638], [2.395, 1.121, 5.853], [9.545, 9.966, 9.099], [3.853, 3.735, 10.14], [0.201, 0.15, 6.937], [9.241, 6.435, 7.186], [7.943, 5.784, 7.877], [0.178, 2.113, 10.408], [3.154, 8.936, 8.785], [1.937, 7.382, 12.418], [3.219, 2.36, 9.572], [5.884, 4.93, 5.284], [5.385, 4.334, 21.414], [5.388, 7.835, 21.407], [7.913, 0.841, 21.608], [7.224, 4.086, 15.928], [7.91, 7.839, 21.605], [4.129, 0.834, 22.991], [5.578, 0.727, 19.168], [9.378, 4.337, 23.003], [2.659, 7.832, 21.598], [9.116, 1.353, 18.382], [9.09, 4.053, 16.842], [0.138, 0.848, 21.41], [0.867, 3.396, 15.845], [6.602, 5.942, 19.788], [4.13, 4.333, 22.996], [2.481, 6.085, 18.29], [9.82, 2.041, 16.588], [5.419, 2.587, 23.371], [5.693, 7.542, 17.121], [0.134, 4.335, 21.42], [9.379, 7.838, 22.992], [5.907, 7.758, 19.093], [0.231, 0.805, 19.378], [2.979, 2.58, 23.426], [9.983, 9.378, 18.859], [0.072, 7.279, 15.106], [0.17, 9.589, 23.354], [8.187, 5.873, 15.135], [1.547, 9.585, 21.887], [0.137, 7.834, 21.409], [2.663, 0.838, 21.6], [2.98, 9.583, 23.412], [0.108, 6.457, 17.723], [2.815, 9.966, 18.012], [5.313, 4.475, 19.25], [3.769, 1.328, 18.317], [8.229, 6.093, 23.424], [9.382, 0.839, 22.994], [5.39, 0.845, 21.412], [1.543, 2.585, 21.9], [1.765, 9.91, 19.64], [5.418, 9.586, 23.358], [3.212, 4.101, 18.376], [6.795, 6.087, 21.896], [0.732, 3.195, 13.821], [7.91, 4.338, 21.617], [4.427, 9.374, 18.884], [2.98, 6.088, 23.422], [9.92, 7.469, 19.323], [6.797, 9.589, 21.895], [6.175, 4.303, 17.493], [4.228, 6.389, 19.082], [8.206, 9.787, 17.725], [10.396, 5.024, 14.067], [4.128, 7.832, 22.986], [1.542, 6.082, 21.899], [8.232, 9.588, 23.423], [-0.017, 5.304, 16.109], [0.169, 6.09, 23.37], [6.795, 2.589, 21.902], [9.475, 10.581, 16.185], [6.565, 0.336, 17.545], [6.821, 9.621, 19.77], [6.138, 2.619, 19.7], [1.248, 1.324, 17.578], [2.402, 9.955, 15.444], [1.42, 2.445, 19.79], [8.045, 8.679, 15.999], [8.231, 2.587, 23.43], [5.418, 6.086, 23.363], [0.171, 2.584, 23.373], [2.659, 4.334, 21.614], [0.278, 9.844, 14.046], [3.672, 5.58, 14.655], [2.458, 2.51, 18.385], [7.983, 1.666, 14.34], [8.146, 9.325, 11.126], [9.18, 9.459, 14.754], [3.518, 7.496, 14.544], [9.675, 2.15, 14.286], [5.546, 5.27, 15.064], [2.35, 8.051, 17.4], [8.075, 7.754, 18.586], [1.315, 6.324, 19.811], [6.156, 5.019, 9.816], [7.859, 0.027, 13.87], [1.936, 1.622, 13.872], [8.701, 8.14, 13.559], [1.87, 7.997, 15.452], [9.377, 6.526, 13.74], [6.702, 7.29, 15.494], [7.037, 9.055, 12.707], [5.975, 7.87, 13.802], [2.204, 5.686, 16.096]]}, "run_times": ["melt and quench of 2 cells with the learned potential PET-MAD, 64 runs (166 atoms): 2,218 to 4,771 s each on 4 vCPUs (AMD EPYC, Intel Xeon).", "r²SCAN relaxation, 128 runs (166 atoms): 93 to 1,556 s each on 16 vCPUs (AMD EPYC, Intel Xeon).", "HSE06 single point, 4 runs (166 atoms): 420 to 564 s each on 16 vCPUs (AMD EPYC)."]}